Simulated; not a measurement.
{"formula": "YCr(BO3)2", "space_group": "R-3", "property": "phonon spectrum", "method": {"name": "harmonic phonons by finite displacements in r²SCAN+U", "program": "The DFT code for the forces and phonopy 4.13 for the interpolation, with our own scripts for the force constants and sums", "known_error": "In our tests of r²SCAN on magnetic insulators, mostly with a U, the highest optical frequency at Γ, without any longitudinal shift, was typically 1% from the measured one and at worst 35% (17 crystals), and the entropy, which lacks the spins' part, up to 22% too low (4)."}, "notes": ["The force constants are from frozen waves at 4 distinct wavevectors, on a superlattice that is at least 9 Å across.", "The LO–TO splitting is from Born charges and ε∞ found by perturbation theory with PBEsol+U, on the crystal as relaxed in PBEsol+U, with a U of 2.8 eV on Cr, so the longitudinal modes and the highest frequency are less sure than the rest.", "The optical frequencies at Γ are without the shift of the longitudinal modes.", "On a superlattice under 10 Å across the displacements may be off by 5% or more, since it has few of the long waves on which they rest.", "The sums over the modes are given whether or not the crystal survives to each temperature, and leave out anharmonicity, thermal expansion and the spins' part.", "An instability between the calculated wavevectors could be missed, as could a weak one to a uniform strain.", "The Debye temperature is that of a Debye spectrum with the same mean frequency, and can lie far from the usual one, which rests on the sound waves.", "The dispersion's lines are in the reciprocal axes of the conventional cell, and run from Γ up to the wave that doubles the primitive cell. A point with * is interpolated, which is least sure for the lowest branches, and can make a real mode imaginary. At ζ = 0 the longitudinal modes have their shift for that direction. On a superlattice under 10 Å across, a low mode with * can be off by half or more, as one was in our test of HfVGe.", "Wavevectors q are in the reciprocal axes of the conventional cell.", "The remaining notes are on the crystal's structure and ground state.", "In our tests on oxides, the gap in r²SCAN with a U missed measured ones by 0.5 eV on average, and was about as often too wide as too narrow.", "r²SCAN+U can choose the wrong magnetic order, or give one to a crystal that really has none."], "caution": "The crystal's structure or ground state is in some doubt; see the notes after the results.", "values": {"has_imaginary_modes": false, "highest_frequency_cm-1": 1366, "optical_frequencies_at_gamma_cm-1": [144, 144, 204, 238, 238, 270, 270, 301, 333, 409, 410, 410, 415, 415, 477, 645, 645, 651, 651, 725, 753, 945, 946, 1222, 1222, 1253, 1253], "highest_longitudinal_frequency_at_gamma_cm-1": 1366, "frequencies_at_zone_boundary_cm-1": {"q = (0, 1/2, 1)": [81, 120, 143, 170, 193, 230, 233, 253, 280, 300, 316, 349, 386, 389, 400, 410, 429, 435, 630, 636, 655, 672, 735, 740, 948, 951, 1249, 1252, 1259, 1353], "q = (1/2, 0, 1/2)": [110, 131, 152, 154, 191, 217, 264, 270, 276, 282, 296, 336, 373, 390, 404, 422, 423, 442, 624, 641, 654, 680, 734, 737, 946, 951, 1251, 1251, 1288, 1337], "q = (0, 0, 3/2)": [111, 111, 124, 124, 204, 204, 212, 212, 273, 306, 306, 331, 376, 376, 432, 432, 474, 480, 646, 646, 651, 651, 769, 791, 946, 947, 1234, 1234, 1241, 1241]}, "dispersion_cm-1": {"(ζ, 0, 0)": {"ζ = 0": [0, 0, 0, 144, 178, 203, 238, 238, 270, 271, 301, 333, 409, 410, 410, 415, 477, 496, 645, 651, 651, 658, 725, 753, 945, 947, 1222, 1253, 1253, 1366], "ζ = 3/4*": [88, 115, 132, 162, 185, 221, 227, 253, 267, 284, 313, 337, 386, 396, 411, 435, 443, 450, 632, 647, 654, 660, 746, 757, 944, 947, 1242, 1249, 1272, 1299], "ζ = 3/2": [81, 120, 143, 170, 193, 230, 233, 253, 280, 300, 316, 349, 386, 389, 400, 410, 429, 435, 630, 636, 655, 672, 735, 740, 948, 951, 1249, 1252, 1259, 1353]}, "(ζ, ζ, 0)": {"ζ = 0": [0, 0, 0, 144, 178, 203, 238, 238, 270, 271, 301, 333, 409, 410, 410, 415, 477, 496, 645, 651, 651, 658, 725, 753, 945, 947, 1222, 1253, 1253, 1366], "ζ = 1/3*": [113, 122, 147, 168, 201, 212, 266, 272, 283, 295, 307, 311, 377, 389, 403, 420, 421, 428, 632, 635, 658, 670, 735, 735, 950, 950, 1248, 1258, 1295, 1329], "ζ = 1/2": [81, 120, 143, 170, 193, 230, 233, 253, 280, 300, 316, 349, 386, 389, 400, 410, 429, 435, 630, 636, 655, 672, 735, 740, 948, 951, 1249, 1252, 1259, 1353]}, "(0, 0, ζ)": {"ζ = 0": [0, 0, 0, 144, 144, 238, 238, 251, 270, 270, 301, 337, 410, 410, 415, 415, 477, 480, 645, 645, 651, 651, 753, 795, 945, 947, 1222, 1222, 1253, 1253], "ζ = 3/4*": [66, 66, 112, 141, 141, 222, 222, 250, 285, 289, 289, 333, 390, 390, 428, 428, 475, 480, 645, 645, 652, 652, 760, 794, 946, 947, 1227, 1227, 1249, 1249], "ζ = 3/2": [111, 111, 124, 124, 204, 204, 212, 212, 273, 306, 306, 331, 376, 376, 432, 432, 474, 480, 646, 646, 651, 651, 769, 791, 946, 947, 1234, 1234, 1241, 1241]}}, "density_of_states": {"bin_width_cm-1": 100, "percent_of_modes": [2, 14, 17, 13, 14, 0, 13, 7, 0, 7, 0, 0, 10, 3]}, "mean_frequency_cm-1": 539, "mean_frequency_by_element_cm-1": {"Y": 168, "Cr": 321, "B": 899, "O": 518}, "debye_temperature_of_the_mean_frequency_K": 1035, "widest_gap_cm-1": 268, "branch_groups": [{"branches": 12, "range_cm-1": [0, 349], "kinetic_energy_percent": {"O": 55, "Y": 24, "Cr": 16}}, {"branches": 6, "range_cm-1": [373, 496], "kinetic_energy_percent": {"O": 69, "Cr": 17, "B": 12}}, {"branches": 4, "range_cm-1": [624, 680], "kinetic_energy_percent": {"O": 91}}, {"branches": 2, "range_cm-1": [725, 795], "kinetic_energy_percent": {"B": 67, "O": 32}}, {"branches": 2, "range_cm-1": [944, 954], "kinetic_energy_percent": {"O": 99}}, {"branches": 4, "range_cm-1": [1222, 1366], "kinetic_energy_percent": {"B": 74, "O": 26}}], "zero_point_energy_meV_per_atom": 100.3, "vibrational_free_energy_meV_per_atom": {"50 K": 100, "100 K": 99, "200 K": 94, "298 K": 82, "600 K": 17, "1000 K": -120}, "vibrational_entropy_J_per_K_mol_atoms": {"50 K": 0.6, "100 K": 2.8, "200 K": 8.6, "298 K": 14.0, "600 K": 26.9, "1000 K": 38.3}, "isochoric_heat_capacity_J_per_K_mol_atoms": {"50 K": 1.6, "100 K": 5.4, "200 K": 11.6, "298 K": 15.5, "600 K": 21.0, "1000 K": 23.3}, "isochoric_specific_heat_at_298_K_J_per_g_K": 0.598, "mean_on_site_force_constant_N_per_m": {"Y": 198, "Cr": 372, "B": 616, "O": 339}, "rms_displacement_along_one_axis_at_298_K_Å": {"Y": 0.071, "Cr": 0.057, "B": 0.068, "O": 0.078}, "rms_displacement_along_one_axis_at_0_K_Å": {"Y": 0.037, "Cr": 0.036, "B": 0.051, "O": 0.054}, "rms_displacement_by_axis_at_298_K_Å": {"Y": {"c": 0.064, "perpendicular to c": 0.074}, "Cr": {"c": 0.062, "perpendicular to c": 0.055}, "B": {"c": 0.075, "perpendicular to c": 0.065}, "O": {"c": 0.089, "perpendicular to c": 0.072}}}, "structure": {"cell": {"a": 4.768, "c": 15.529}, "sites": [["Y", "3a", 0, 0, 0], ["Cr", "3b", 0, 0, 0.5], ["B", "6c", 0, 0, 0.2396], ["O", "18f", 0.03, 0.3022, 0.2428]], "relaxed_in": "r²SCAN+U (U = 1 eV on Cr)", "starting_structure": "a calculated one from the Materials Project"}, "ground_state": {"method": "r²SCAN+U", "program": "dft", "energy_above_hull_meV_per_atom": 14, "magnetic_order": "ferromagnetic", "kind_of_order_is_decided_in_this_method": false}, "notes_on_the_results": {"notes": ["The zone's boundary is listed only where a wave doubles the cell. The softest mode there has 60% of its kinetic energy on Y, 22% on O and 15% on Cr, and moves the atoms mostly perpendicular to c. Y moves furthest.", "The forces are those of its calculated ferromagnetic order at 0 K.", "The remaining notes are on the crystal's structure and ground state.", "The magnetic order is undecided, since the lowest states are too close to rank with confidence.", "The gap depends on the order: in r²SCAN+U and on the same k-points, another state, with opposed spins and no net moment, has a gap that is 0.28 eV wider."]}, "run_times": {"this_property": ["r²SCAN+U single point, 22 runs (spin-polarised): from 20 s (10 atoms, 200 k-points) to 1.9 min (20 atoms, 100 k-points) on 4 vCPUs, summing to 20 min.", "r²SCAN+U single point, 29 runs (spin-polarised): from 8 s (10 atoms, 200 k-points) to 27 s (20 atoms, 100 k-points) on 16 vCPUs, summing to 9.3 min.", "PBEsol+U single point, 2 runs (10 atoms, spin-polarised): 4 s (100 k-points) and 8 s (432 k-points) on 4 vCPUs (AMD EPYC 9R45).", "PBEsol+U relaxation (10 atoms, 100 k-points, spin-polarised, 5 steps): 5 s on 4 vCPUs (Intel Xeon 6975P-C).", "PBEsol+U single point with band energies, 3 runs (10 atoms, 432 k-points, spin-polarised): from 7 s (bands at 19 k-points) to 80 s (bands at 139 k-points) on 4 vCPUs, summing to 1.9 min.", "PBEsol+U DFPT permittivity and Born charges with their ground state (10 atoms, 100 k-points, further k-points of its own for the field's response, spin-polarised): 7 s on 16 vCPUs (AMD EPYC).", "phonopy, phonon spectrum and thermal properties from given force constants (10 atoms): 5 s on 4 vCPUs (Intel Xeon).", "phonopy, phonon density of states from given force constants (10 atoms): 3 s on 4 vCPUs (AMD EPYC).", "phonopy, phonon dispersion from given force constants (10 atoms): 1 s on 4 vCPUs (Intel Xeon).", "Together these used 4.0 vCPU-hours."]}}